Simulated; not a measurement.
{"formula": "CaCr4O8", "space_group": "R-3m", "property": "optical response and colour of a metal", "method": {"name": "r²SCAN+U (U = 1 eV on Cr)", "program": "dft", "known_error": "In our tests on 21 metals, its reflectance near 633 nm missed the measured one by 4 percentage points in the median, but by 19 to 28 in copper, TiN and AuAl₂, and in an earlier test by 38 in VN."}, "notes": ["The spectrum is that of independent particles, without local fields or spin–orbit coupling. The free electrons' damping isn't calculated, but taken as 0.1 eV. The transitions between bands are smeared by 0.1 eV, and their lifetimes, which would smooth peaks and dips, are left out.", "A reflectance is a flat surface's at normal incidence, and the colour is that of its mirror reflection in daylight. They and ε are means over polarisations. The film is free-standing and has that mean ε, and the sunlight is AM1.5G. The sphere is far smaller than the wavelength, and a value for a range is a mean over photon energy.", "These are the figures of the magnetic order that is given, and can change much with that order. The plasma energy and colour can be far off if the moments are false.", "The lowest plasmon is taken as the first energy at which ε₁ rises through zero with an ε₂ under 2, or under 5 if that zero is sharp. The strongest peak of energy loss can lie far higher. Over 8 eV ε₁ often grazes zero, so the plasmon can be many eV wide, and another zero could have counted. Its energy hasn't been tested against measurement.", "The remaining notes are on the crystal's structure and ground state.", "r²SCAN+U can choose the wrong magnetic order, or give one to a crystal that really has none."], "caution": "The crystal's structure or ground state is in some doubt; see the notes after the results.", "values": {"unscreened_plasma_energy_of_free_electrons_eV": 1.29, "least_unscreened_plasma_energy_over_polarisations_eV": 0.16, "polarisation_of_plasmon_and_onset": "across c", "lowest_plasmon_eV": 9.66, "interband_onset_eV": null, "reflectance_percent": {"450 nm": 13, "550 nm": 9, "633 nm": 10, "650 nm": 10}, "permittivity_at_633_nm": {"ε1": 3.4, "ε2": 1.1}, "interband_ε2": {"0.5 eV": 9.0, "0.75 eV": 3.2, "1 eV": 1.8, "1.25 eV": 1.2, "1.5 eV": 1.1, "2 eV": 1.1, "3 eV": 0.05, "5 eV": 5.3}, "colour_CIELAB": {"L*": 37, "a*": 3, "b*": -8, "C*": 9}, "sunlight_absorbed_by_an_opaque_piece_percent": 84, "daylight_through_a_10_nm_film_percent": 93, "width_of_hyperbolic_range_eV": 0.11, "absorption_of_a_small_sphere_in_water_um2_per_um3": {"400 to 700 nm": 1.8, "700 to 1350 nm": 7.4}, "mean_interband_ε2_from_800_to_2500_nm": 2.6}, "structure": {"cell": {"a": 5.809, "c": 16.529}, "sites": [["Ca", "3a", 0, 0, 0], ["Cr", "3b", 0, 0, 0.5], ["Cr", "9d", 0.5, 0, 0.5], ["O", "6c", 0, 0, 0.2229], ["O", "18h", 0.1645, 0.8355, 0.1052]], "relaxed_in": "r²SCAN+U (U = 1 eV on Cr)", "starting_structure": "a calculated one from the Alexandria database"}, "ground_state": {"method": "r²SCAN+U", "program": "dft", "energy_above_hull_meV_per_atom": 108, "magnetic_order": "ferromagnetic", "kind_of_order_is_decided_in_this_method": false}, "notes_on_the_results": {"notes": ["The free electrons' plasma energy is 1.29 eV (1.6 across c and 0.2 along c). The plasmon is given for light polarised across c, where the crystal conducts best. That polarisation's ε₁ first rises through zero at 1.10 eV, but with an ε₂ of 2.5 that is too damped to count as a plasmon. With such a loss a zero counts only if its width is under a fifth of its energy, and this one's width is 0.81 eV. The lowest zero that is sharp, or has little loss, is the plasmon at 9.66 eV.", "Up to 8 eV, the mean ε₂ of the transitions between bands has local peaks of 1.1 at 2.0 eV, 5.3 at 5.0 eV and 6.6 at 7.1 eV. For light polarised across c, the ε₂ of the transitions between bands is already over 1 at 0.3 eV, the lowest energy that is looked at, so no onset is given. But it falls under 1 higher up. Counting only energies below 5 eV, it stays there longest from 1.92 eV, and that stretch ends at 3.62 eV. A clear window, in which it stays under 1 just above the plasmon, is looked for only where the plasmon lies under 5 eV.", "At 633 nm, depending on the polarisation, it reflects 7% across c and 16% along c, a contrast of 8 points by the unrounded values.", "Between 0.5 and 5 eV, a small sphere of it in water absorbs with its most prominent peak at 0.88 eV, where its cross-section for each volume is 17 μm² per μm³ and ε is −2.4 + 3.4i for the polarisation that absorbs most. By 5 eV that cross-section has risen further, to 24. The sphere's plasmon needs ε₁ near −3.5 and a small ε₂.", "From 0.60 eV to 0.71 eV the crystal is hyperbolic: ε₁ is negative for one polarisation and positive for another, and in both larger in size than ε₂. The loss matters least at 0.64 eV, where ε is −8.1 + 7.6i across c and 4.1 + 0.33i along c. Its lower end is set by the negative ε₁, and just beyond it ε is −9.8 + 9.9i across c. Its upper end is set by the negative ε₁, and just beyond it ε is −5.6 + 5.7i across c.", "The remaining notes are on the crystal's structure and ground state.", "The magnetic order is undecided, since the lowest states are too close to rank with confidence.", "The crystal comes out as a metal with its U, which suits insulators: a U favours moments, and an order of charges or orbitals that would open a gap can be missed."]}, "run_times": {"this_property": ["r²SCAN+U single point with independent-particle optics (13 atoms, 784 k-points, 140 bands, k·p interpolation between the k-points, spin-polarised): 55 s on 16 vCPUs (AMD EPYC)."]}}